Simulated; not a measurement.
{"subject": "Si with C on 0.781% of the Si sites (3.9×10²⁰ cm⁻³)", "series": ["Dopants on 0.781% of the Si sites of Si (3.9×10²⁰ cm⁻³)", "C in Si"], "host": {"name": "Si", "space_group": "Fd-3m", "conventional_vectors_ang": {"a": [5.444, 0.0, 0.0], "b": [0.0, 5.444, 0.0], "c": [0.0, 0.0, 5.444]}, "about": "Its lattice was relaxed beforehand in our DFT code, with r²SCAN.", "conduction_edge_at": "0.83 of the way from Γ to X", "valence_edge_at": "Γ"}, "cell": {"about": "One neutral dopant in a periodic cell with the undoped lattice, so the dopants form an ordered array, all of them substitutional, with no pairs, clusters or compensating defects. It doesn't show whether so much can be dissolved, or how much of it would be active in a real sample. In particular, one neutral dopant can't form a negative DX centre by taking another's electron.", "formula": "Si127C", "nearest_dopants_apart_ang": 15.4, "vectors_ang": [[0.0, 10.889, 10.889], [10.889, 0.0, 10.889], [10.889, 10.889, 0.0]]}, "structure": {"method": "r²SCAN in VASP 6.6.1 (our patched build), on a k-mesh of 3×3×3, through Γ, with our own optimiser. PBEsol first relaxed 6 starts with no symmetry in a cell of 64 atoms: the dopant on its site, with its neighbours moved out or in, with a bond broken in either of two ways, and shaken. r²SCAN then relaxed the lowest few there, each with the symmetry that it nearly had, and the best once more with no symmetry and a bond stretched. The lowest, and up to three others that might be lower at this concentration, were then relaxed in this cell. A form with less symmetry is taken only if it's lower by about 0.03 eV. In r²SCAN, a dopant whose valence differs from the replaced atom's began with a moment, and unless one is given lost it, or was lower without it. A hybrid's own relaxation, which wasn't run, might trap a carrier that this leaves free.", "site": "Si site, beside 4 Si", "point_group": "-43m", "keeps_the_site's_symmetry": true, "dopant's_move_ang": 0.0, "bonds_ang": ["Si 2.029", "Si 2.029", "Si 2.029", "Si 2.029"], "the_replaced_atom's_bonds_ang": ["Si 2.357", "Si 2.357", "Si 2.357", "Si 2.357"], "atoms_near_the_dopant_ang": ["C 0.000 0.000 0.000", "Si -1.172 1.172 1.171", "Si 1.172 -1.172 1.171", "Si -1.171 -1.171 -1.171", "Si 1.172 1.172 -1.171", "Si 2.659 2.659 0.006", "Si -2.659 -2.659 0.006", "Si 2.659 0.006 2.659", "Si -0.006 -2.659 2.659", "Si -2.659 0.006 -2.659", "Si -0.006 2.659 -2.659", "Si 0.006 2.659 2.659", "Si -2.659 -0.006 2.659", "Si -2.659 2.659 -0.006", "Si 0.006 -2.659 -2.659", "Si 2.659 -0.006 -2.659", "Si 2.659 -2.659 -0.006"]}, "lattice_strain": {"method": "r²SCAN in VASP 6.6.1 (our patched build): the doped cell's stress, less the undoped cell's and corrected for the plane waves' cutoff and the forces left on its atoms, over the host's stiffness. This is the strain that would free the cell, to first order, averaged over the dopant's orientations. It includes the free carriers' own effect. The bands below are at the undoped lattice, and the gap's further change is the undoped host's under this strain, in r²SCAN.", "known_error": "Against measured lattices, for 17 dopants in Si, Ge, diamond, GaAs, GaSb and two oxides, the median error in the strain over the dopants' density was 0.25 Å³, or 9%, with every sign right, which passed our check. In those oxides, Nb's in SrTiO₃ was 1% too large, and Sn's in In₂O₃ 37% too small. It has no layered host.", "mean_linear_strain_percent": -0.311, "linear_strain_over_the_dopants'_density_ang3": -8.04, "gap's_further_change_eV": -0.016}, "bands": {"method": "Each method is a self-consistent run in VASP 6.6.1 (our patched build) on the structure above, with a Gaussian smearing of 0.08 eV and no spin–orbit coupling. Our own script unfolds its orbitals by projecting them on the host's Bloch states. A doped cell's band edge is where most of the weight of the host's edge state has gone, so the dopant's own states may lie in the gap beyond it. Where the dopant splits degenerate states, an edge or valley is the mean of those that fold onto one k-point of the cell. Changes are from the same cell with no dopant, and an edge's own shift is against the mean potential at the cores of the host's atoms beyond the dopant's neighbours. A share on an atom is that of the weight within all the atoms' spheres. Carriers count as free where over half of their orbital (or 35%, if that gives a whole number of them) lies on the host's few states nearest the edge, or nearly all on its nearest dozen, and the edge itself holds some. Two filled orbitals that share one such state evenly count as one. The plane waves reach 430 eV, with the PAW files C_GW and Si_GW. The array folds host states near the conduction edge onto each other, and the dopant's self-consistent potential mixes them. The scattering potential is the root-mean-square matrix element between those that first become nearly level, about 0.04 eV from the edge and 0.58 Å⁻¹ apart, times the cell's volume. Where a second band is nearly level at the same wavevector, the mean includes the element with it too, which may be zero by symmetry. In the Born approximation the rate of scattering between them goes as its square. It isn't a mobility, and says nothing of scattering between other states. It's left out where the dopant mixes them strongly with further levels.", "known_error": "For 11 isovalent dopants in tetrahedral hosts and In₂O₃, HSE06's change of gap, with the lattice free, always had the measured sign, and a median error of 0.02 eV, or 18% (15 to 34% in the meta-GGAs). It missed our check on the differences between one host's dopants. In our tests on F in ZnO and Al in Si, a cutoff of 620 eV with finer grids moved the meta-GGAs' change of gap, Fermi level and mass by at most 1%. For Al in 54 atoms of Si, a finer k-mesh moved HSE06's by 3%, 1% and under 1%. The array's shape matters. For 147 dopants in two shapes of cell, scaled to one concentration, r²SCAN's change of gap differed by a median of 0.012 eV (28% of it), and for one in ten by over 0.04 eV, or more than its own size.", "r²SCAN, a meta-GGA": {"k_mesh": "5×5×5, through Γ", "spin": "It was run without spin.", "outcome": "It gives no free carriers.", "undoped_gap_eV": 0.779, "gap_change_eV": -0.006, "conduction_edge": {"shift_eV": -0.004, "weight_kept_percent": 96, "on_the_dopant_percent": 1.2}, "valence_edge": {"shift_eV": 0.001, "weight_kept_percent": 98, "on_the_dopant_percent": 0.7}, "gap_between_the_cell's_filled_and_empty_bands_at_the_k_points_run_eV": 0.773, "conduction_band_at_the_level_that_one_electron_for_each_dopant_would_reach": {"slope_over_the_undoped_band's": 0.97, "at_each_pair_of_k_points": [0.98, 0.97, 0.97, 0.97], "with_only_the_seven_nearest_put_down_to_the_array": 0.97, "with_the_array's_own_slowing": 0.94, "weight_kept_percent": 93, "on_the_dopant_percent": 1.6, "mostly_in_its_shell": "s", "on_the_replaced_atom_when_undoped_percent": 0.8}, "scattering_potential_for_electrons_eV_ang3": 33.0}, "TASK, a meta-GGA made for band gaps": {"k_mesh": "5×5×5, through Γ", "spin": "It was run without spin.", "outcome": "It gives no free carriers.", "undoped_gap_eV": 1.024, "gap_change_eV": -0.008, "conduction_edge": {"shift_eV": -0.007, "weight_kept_percent": 94, "on_the_dopant_percent": 1.5}, "valence_edge": {"shift_eV": 0.0, "weight_kept_percent": 98, "on_the_dopant_percent": 0.7}, "gap_between_the_cell's_filled_and_empty_bands_at_the_k_points_run_eV": 1.017, "conduction_band_at_the_level_that_one_electron_for_each_dopant_would_reach": {"slope_over_the_undoped_band's": 0.97, "at_each_pair_of_k_points": [0.97, 0.96, 0.96, 0.96], "with_only_the_seven_nearest_put_down_to_the_array": 0.96, "with_the_array's_own_slowing": 0.94, "weight_kept_percent": 91, "on_the_dopant_percent": 1.8, "mostly_in_its_shell": "s", "on_the_replaced_atom_when_undoped_percent": 0.8}, "scattering_potential_for_electrons_eV_ang3": 43.0}, "LAK, a meta-GGA made for gaps and bonding": {"k_mesh": "5×5×5, through Γ", "spin": "It was run without spin.", "outcome": "It gives no free carriers.", "undoped_gap_eV": 1.136, "gap_change_eV": -0.007, "conduction_edge": {"shift_eV": -0.005, "weight_kept_percent": 95, "on_the_dopant_percent": 1.4}, "valence_edge": {"shift_eV": 0.002, "weight_kept_percent": 98, "on_the_dopant_percent": 0.6}, "gap_between_the_cell's_filled_and_empty_bands_at_the_k_points_run_eV": 1.129, "conduction_band_at_the_level_that_one_electron_for_each_dopant_would_reach": {"slope_over_the_undoped_band's": 0.96, "at_each_pair_of_k_points": [0.98, 0.96, 0.96, 0.96], "with_only_the_seven_nearest_put_down_to_the_array": 0.96, "with_the_array's_own_slowing": 0.94, "weight_kept_percent": 92, "on_the_dopant_percent": 1.7, "mostly_in_its_shell": "s", "on_the_replaced_atom_when_undoped_percent": 0.8}, "scattering_potential_for_electrons_eV_ang3": 33.0}, "no_result": {"HSE06": "It wasn't run in this cell."}, "agreement": "The methods agree on the number of free carriers. At the undoped lattice the gap changes by no more than 0.01 eV in r²SCAN, TASK and LAK."}, "run_times": ["PBEsol relaxation of a doped cell in VASP, 6 runs (64 atoms): 235 to 425 s each on 8 vCPUs (AMD EPYC).", "r²SCAN relaxation of a doped cell in VASP (64 atoms): 669 s on 16 vCPUs (AMD EPYC).", "r²SCAN relaxation of a doped cell in VASP, 2 runs (64 to 128 atoms): 1,347 to 1,366 s each on 32 vCPUs (AMD EPYC, Intel Xeon).", "r²SCAN stress of the doped cell in VASP (128 atoms): 3,826 s on 32 vCPUs (AMD EPYC).", "r²SCAN stress of the undoped cell in VASP (128 atoms): 3,089 s on 32 vCPUs (AMD EPYC).", "r²SCAN bands of the doped cell in VASP (128 atoms): 3,729 s on 32 vCPUs (AMD EPYC).", "r²SCAN bands of the undoped cell in VASP (128 atoms): 2,890 s on 32 vCPUs (AMD EPYC).", "TASK bands of the doped cell in VASP (128 atoms): 2,496 s on 32 vCPUs (AMD EPYC).", "TASK bands of the undoped cell in VASP (128 atoms): 1,487 s on 32 vCPUs (AMD EPYC).", "LAK bands of the doped cell in VASP (128 atoms): 2,395 s on 32 vCPUs (AMD EPYC).", "LAK bands of the undoped cell in VASP (128 atoms): 1,733 s on 32 vCPUs (AMD EPYC)."]}